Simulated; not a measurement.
{"formula": "Ca5Pt2", "space_group": "C2/c", "property": "surface energy and work function", "of": {"face": "(0 0 1)", "terminations": ["half a plane of Ca, with Ca at 0.55 Å and CaPt at 1.26 Å beneath it as cut", "half a plane of Ca, with Ca at 0.55 Å and CaPt at 1.26 Å beneath it as cut"]}, "method": {"name": "r²SCAN on a slab", "program": "dft", "known_error": "In our r²SCAN tests, work functions were 0.2 eV too low on average and up to 0.7 (37 faces of 16 crystals), and five elements' mean surface energies within 21% of measurement; compounds' are untested."}, "notes": ["The surface stress is rough: in our test on one face of a metal, it went from 0.8 to 1.9 N/m with the mesh and the thickness.", "The cut leaves half of one plane on each side, and a face that ends in a whole plane can have very different values.", "The cut breaks 11.1 Ca–Ca (3.47 to 3.75 Å) and 11.1 Ca–Pt (2.87 to 3.06 Å) bonds per nm², for the two new faces together.", "The slab's two sides end in the same planes, but their atoms may lie differently, so its energy and stress are their means, and any pair of numbers has one for each.", "The slab is bare and stoichiometric. A learned potential (PET-OMat) chose its cut and starting positions, from which r²SCAN relaxed it, with its middle held. A reconstruction may have been missed, and no other thickness was tried.", "The values leave out spin–orbit coupling."], "structure": {"cell": {"a": 16.141, "b": 6.672, "c": 7.614, "beta": 97.49}, "sites": [["Ca", "4e", 0, 0.0713, 0.25], ["Ca", "8f", 0.0891, 0.3935, 0.9173], ["Ca", "8f", 0.2169, 0.078, 0.3223], ["Pt", "8f", 0.111, 0.2142, 0.5838]], "relaxed_in": "r²SCAN", "starting_structure": "a calculated one from the Materials Project", "slab": {"atoms": 56, "thickness_A": 15.1, "surface_cell": {"a": 8.73, "b": 12.86, "gamma": 73.6}}}, "values": {"mean_surface_energy_J_per_m2": 0.79, "work_function_eV": [2.79, 2.78], "mean_tensile_surface_stress_averaged_over_directions_N_per_m": 1.0, "outer_atoms_move_out_from_slab_middle_A": [{"Ca": -0.38}, {"Ca": -0.38}]}, "ground_state": {"method": "r²SCAN", "program": "dft", "energy_above_hull_meV_per_atom": 0, "magnetic_order": "none"}, "notes_on_the_results": {"notes": ["Relaxing forms new Ca–Pt bonds of 3.18 Å in place of severed ones.", "Another cut of this face gives 0.76 J/m², as the mean of its two sides.", "Another cut of this face gives 0.81 J/m²."]}, "run_times": {"this_property": ["The learned potential PET-OMat, first guess at the structure, which DFT may not use (14 atoms): 13 s on 4 vCPUs (AMD EPYC).", "The learned potential PET-OMat, screening and relaxations of candidate slabs, 3 runs (at most 112 atoms): from 46 s (1 face) to 4.5 min (15 faces) on 16 vCPUs, summing to 6.7 min.", "r²SCAN relaxation in a fixed cell, 5 runs (cell with vacuum): from 36 s (28 atoms, 30 k-points, 3 steps) to 5.0 min (56 atoms, 15 k-points, 5 steps) on 16 vCPUs (AMD EPYC), summing to 14 min.", "r²SCAN single point, 9 runs: from 43 s (14 atoms, 648 k-points) to 5.7 min (56 atoms, 35 k-points, cell with vacuum) on 16 vCPUs (AMD EPYC), summing to 23 min.", "Together these used 12 vCPU-hours.", "These runs were for 5 cuts of its faces together."]}}